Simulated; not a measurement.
{"formula": "Ba2Pd4Sn3Sb", "space_group": "P-4m2", "property": "Bader charges", "method": {"name": "r²SCAN, with Bader's analysis of the density", "program": "our DFT code", "known_error": "In our tests on over 100 crystals, our DFT code's and VASP's mean charges of an element differed by 0.01 e in the median, and by about 0.3 e at most, in perchlorates, where our DFT code's match a calculation with all the electrons."}, "notes": ["Sites are numbered by element in the order of the structure's list, and are given only where an element's atoms differ by 0.05 e or more.", "A Bader charge is not an oxidation state: in a salt it's usually smaller, and in an alloy it also counts how the atoms share the space.", "Our own script averages the atoms' charges, and gives any maximum of the density on a bond between two like atoms of a non-metal or metalloid to those atoms.", "Electrons between the atoms, as in an electride, count as an atom's unless the density has a maximum there.", "The values leave out spin–orbit coupling."], "structure": {"cell": {"a": 4.832, "c": 10.551}, "sites": [["Ba", "2g", 0, 0.5, 0.249], ["Pd", "1a", 0, 0, 0], ["Pd", "1b", 0.5, 0.5, 0], ["Pd", "2g", 0, 0.5, 0.6258], ["Sn", "1c", 0.5, 0.5, 0.5], ["Sn", "2g", 0, 0.5, 0.8867], ["Sb", "1d", 0, 0, 0.5]], "relaxed_in": "r²SCAN", "starting_structure": "a calculated one from the Alexandria database"}, "values": {"mean_charges_e": {"Ba": 1.29, "Pd": -0.76, "Sn": 0.2, "Sb": -0.15}, "charges_of_unlike_sites_e": {"Pd1": -0.73, "Pd2": -0.73, "Pd3": -0.79}, "mean_basin_volumes_Å3": {"Ba": 26.2, "Pd": 23.6, "Sn": 24.3, "Sb": 26.6}}, "ground_state": {"method": "r²SCAN", "program": "our DFT code", "energy_above_hull_meV_per_atom": 18, "magnetic_order": "none"}, "run_times": {"this_property": ["Our DFT code, r²SCAN single point with Bader charges (10 atoms, 384 k-points): 42 s on 4 vCPUs (AMD EPYC)."]}}